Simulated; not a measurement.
{"formula": "ErV6Sn6", "space_group": "P6/mmm", "property": "orbital make-up of the electronic states", "method": {"name": "r²SCAN, with Löwdin's projections of the states", "program": "our DFT code", "known_error": "In our tests on 61 crystals, our DFT code and VASP agreed within 0.05 eV on a centre and 1 point on a share nine times in ten, but another choice of orbitals often changes a share by 10 to 60% of itself, and typically moves a centre by 0.1 eV, or by 0.3 for an early metal's d and 0.7 for a metal's p."}, "notes": ["Our DFT code projects the states on free atoms' orbitals, made orthogonal by Löwdin's method, and our own script averages over energy, so counts and shares are approximate.", "A shell's centre is the mean energy of the middle 80% of its filled states, over all its element's atoms, and its marks are the means around their 10% and 90% points. Its count includes its share of the bonds, so a formally empty shell has one too.", "Energies are from the Fermi level, and states are counted down to −17 eV. A shell may have gaps between its marks, so its centre is a mean and needn't be a level. Weight in a distant band can pull a mark far out, and the centre too.", "Densities of states are of both spins, and are converged to about 5%, except beside narrow peaks and in dips. Those at the Fermi level are averaged over about 0.1 eV, so beside a steep edge they take in its tail.", "The rest of the states lies in shells that aren't named, such as most elements' outer s, or in no orbital, as between the atoms. Most metals' empty p shells aren't projected on, so their neighbours' counts and shares take in part of that weight.", "The d shell of Er is wide enough to take in part of the neighbours' states, so its weight in the filled states and at the Fermi level can be too high.", "These states are calculated without spin–orbit coupling, which would split Sn 5p.", "The remaining notes are on the crystal's structure and ground state.", "Er is calculated as trivalent, with its 4f electrons held in the core, so their moment and levels are left out. Its PAW file is pslibrary's, regenerated with an added f projector that was set by agreement with VASP.", "The ground state's values with spin–orbit coupling are our DFT code's without it, plus the changes that VASP finds in r²SCAN, since our DFT code can't add it with our PAW files that hold 4f electrons in the core."], "values": {"filled_shells": {"Er 5d": {"electrons_per_atom": 2.5, "centre_eV": -2.36, "lower_mark_eV": -7.3, "upper_mark_eV": -0.5}, "V 3d": {"electrons_per_atom": 4.0, "centre_eV": -1.42, "lower_mark_eV": -3.7, "upper_mark_eV": -0.4}, "Sn 5s": {"electrons_per_atom": 1.4, "centre_eV": -7.68, "lower_mark_eV": -10.0, "upper_mark_eV": -3.7}, "Sn 5p": {"electrons_per_atom": 2.9, "centre_eV": -3.01, "lower_mark_eV": -6.7, "upper_mark_eV": -1.0}}, "states_at_the_fermi_level_per_eV_per_atom": 0.3, "mean_states_per_eV_per_atom_in_ranges_from_the_fermi_level": {"−1.5 to 0 eV": 1.05, "−0.3 to 0 eV": 0.52, "0 to 0.3 eV": 0.39, "0 to 1.5 eV": 0.82}, "shares_at_the_fermi_level_percent": {"V 3d": 78, "Sn 5p": 14, "Er 5d": 4, "Sn 5s": 2, "the rest": 4}, "states_at_the_fermi_level_per_eV_per_atom_of_its_element": {"Er 5d": 0.14, "V 3d": 0.51, "Sn 5s": 0.01, "Sn 5p": 0.089}}, "structure": {"cell": {"a": 5.466, "c": 9.209}, "sites": [["Er", "1a", 0, 0, 0], ["V", "6i", 0.5, 0, 0.2482], ["Sn", "2c", "1/3", "2/3", 0], ["Sn", "2d", "1/3", "2/3", 0.5], ["Sn", "2e", 0, 0, 0.3281]], "relaxed_in": "r²SCAN", "starting_structure": "a calculated one from the Open Quantum Materials Database"}, "ground_state": {"method": "r²SCAN", "program": "our DFT code", "energy_above_hull_meV_per_atom": 0, "magnetic_order_without_4f_moments": "none"}, "notes_on_the_results": {"notes": ["Within 1.5 eV of the Fermi level the density of states, per eV and atom and averaged over about 0.1 eV, is highest (1.88) at the upper end of that range. Within 1.5 eV of the Fermi level it is lowest (0.27) at +0.05 eV."]}, "run_times": {"this_property": ["Our DFT code, r²SCAN single point with density of states (13 atoms, 256 k-points, 1,372-point k-mesh for the density of states): 21 s on 16 vCPUs (AMD EPYC)."]}}